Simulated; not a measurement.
{"formula": "MoNi3Pd3", "space_group": "P6_3/m", "property": "relaxed structure and formation energy", "method": {"name": "r²SCAN", "program": "dft", "known_error": "On alloys and other crystals with few anions or none in our tests, it missed measured formation enthalpies by 0.05 eV per atom and volumes by 1.5% on average. Its competing phases and elements may have used any of our builds. Put on one zero, their energies agreed within 0.13 meV per atom in nine of ten, but about one magnetic run in fifty ended in another state."}, "notes": ["A learned potential took the relaxation's first steps, and DFT finished it. No distortion of lower symmetry was looked for, except any that an order of spins or orbitals brings, so the crystal may be unstable against one.", "The hull is built from a list of measured and predicted phases of these elements, in the same method. Most of those were relaxed by a learned potential and then loosely by DFT, which in a few left the potential's cell as it was.", "In our tests the cohesive energies of 22 transition metals missed by 0.4 eV per atom on average, and a compound carries its elements' errors in proportion.", "The states at the Fermi level are averaged over about 0.1 eV.", "The formation energy is relative to bcc Mo, ferromagnetic fcc Ni and fcc Pd (ferromagnetic in r²SCAN, unlike the real metal; the moments lower that metal by about 10 meV per Pd atom).", "Our list of phases has no other structure of this formula, so none was compared."], "values": {"formation_energy_eV_per_atom": 0.002, "energy_above_hull_meV_per_atom": 66, "cohesive_energy_eV_per_atom": 4.55, "band_gap_eV": 0.0, "states_at_fermi_level_per_eV_per_atom": 0.57, "unenhanced_sommerfeld_coefficient_mJ_per_K2_per_mol_of_atoms": 1.33, "density_g_per_cm3": 10.76, "volume_Å3_per_atom": 13.04, "magnetic_order": "none", "dimensions_of_bonding": 3, "is_polar": false, "nearest_neighbours_Å": {"Ni–Ni": 2.54, "Ni–Pd": 2.55, "Mo–Pd": 2.57}, "neighbours": {"Mo": "3 Pd at 2.57 Å and 9 Ni (6 at 2.59 and 3 at 2.70 Å) [anticuboctahedron]", "Ni": "4 Ni (2 at 2.54 and 2 at 2.63 Å), 5 Pd at 2.55 to 2.72 Å and 3 Mo (2 at 2.59 and 1 at 2.70 Å) [anticuboctahedron]", "Pd": "5 Ni at 2.55 to 2.72 Å, 1 Mo at 2.57 Å and 6 Pd (4 at 2.68 and 2 at 2.82 Å) [anticuboctahedron]"}, "lowest_mixture_of_other_formulas": [{"formula": "MoPd8", "space_group": "I4/mmm", "share_of_atoms": 0.482, "formation_energy_eV_per_atom": -0.092, "structure_is_from": "Alexandria"}, {"formula": "MoNi3", "space_group": "Pmmn", "share_of_atoms": 0.357, "formation_energy_eV_per_atom": -0.054, "structure_is_from": "the Materials Project"}, {"formula": "Ni", "share_of_atoms": 0.161}], "energy_above_that_mixture_meV_per_atom": 66}, "structure": {"cell": {"a": 7.033, "c": 4.261}, "sites": [["Mo", "2c", "1/3", "2/3", 0.25], ["Ni", "6h", 0.4887, 0.104, 0.25], ["Pd", "6h", 0.0534, 0.7997, 0.25]], "relaxed_in": "r²SCAN", "before_relaxation": {"source": "a calculated one from the Alexandria database", "space_group": "P6_3/m", "cell": {"a": 7.107, "c": 4.318}, "sites": [["Mo", "2c", "1/3", "2/3", 0.25], ["Ni", "6h", 0.4887, 0.1036, 0.25], ["Pd", "6h", 0.054, 0.8006, 0.25]]}}, "notes_on_the_results": {"notes": ["No lower state came from starting with parallel or opposed spins."]}, "run_times": {"relaxation_and_ground_state": ["The learned potential PET-OMat, first guess at the structure, which DFT may not use (14 atoms): 12 s on 4 vCPUs (Intel Xeon).", "r²SCAN single point, 7 runs (14 atoms): from 11 s (200 k-points, light settings) to 21 s (288 k-points, light settings) on 4 vCPUs (AMD EPYC), summing to 1.9 min.", "r²SCAN single point, 5 runs: from 13 s (14 atoms, 200 k-points, spin-polarised, light settings) to 28 s (28 atoms, 144 k-points, spin-polarised, light settings) on 16 vCPUs, summing to 1.8 min.", "r²SCAN relaxation (14 atoms, 243 k-points, 5 steps): 10 s on 16 vCPUs (Intel Xeon).", "r²SCAN single point with band energies (14 atoms, 324 k-points, bands at 174 k-points): 24 s on 16 vCPUs (Intel Xeon).", "Together these used 45 vCPU-minutes."]}}